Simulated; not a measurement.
{"material": "amorphous Tm₀.₈Ti₀.₂O₁.₆ on GaN", "family": "amorphous insulators on GaN and silicon carbide", "design": {"channel": "GaN", "host": "Tm", "guest": "Ti", "share": 0.2, "nitrogen": 0}, "what": "one cell of amorphous Tm₀.₈Ti₀.₂O₁.₆", "formula": "Ti8Tm32O64", "method": "Quenched from the melt with the learned potential PET-MAD, which also gave the vibrations, and relaxed with its cell in r²SCAN (our DFT code). The gap with vibrations is from one snapshot, so its difference from the gap at rest is noisy. A gap is at Γ. It passes over one filled level for every 20 anions, and up to as many empty ones that are spread over fewer than ten atoms. The optical permittivity is from r²SCAN in VASP.", "check_against_measurements": {"summary": "Barriers for holes were compared with 18 photoemission values from three groups, mostly of simple oxides on GaN. A change of insulator within one group's values was 0.63 eV off, against 1.03 eV for predicting no change, but among the metal oxides alone it was hardly better than predicting no change. Barriers for electrons failed the same check (1.6 eV off, no better than no change), and oxynitrides, the interface's own dipole and the other properties are unchecked.", "properties": {"barrier for holes": {"bar": "missed, with an error in a change of 0.63 eV, where 0.5 was allowed and predicting no change gives 1.03", "least_change_taken_as_resolved": "0.65 eV"}}, "failed": {"barrier for electrons": "an error in a change of 1.63 eV, against a bar of 0.50 and 1.60 for predicting no change"}}, "known_limit": "Against 12 measured cases on GaN and SiC, ten of this method's conduction edges were within about 0.8 eV, as often high as low. MgO's was about 3 eV too low, and that of an oxide of Al and Ti 1.5 eV too high. So a change in the barrier for electrons between insulators was no better than predicting none. Where our DFT code holds a lanthanide's 4f shell in the core, it uses pslibrary's PAW files with an added f projector. That projector was set by agreement with VASP, so a repeat in VASP isn't wholly independent.", "caveats": ["The learned potential treated Tm as Lu. DFT has Tm with its 4f shell in the core, so the edges leave out any 4f levels.", "By our own rule, a cell is partly crystallised if its cations' strongest Bragg peak is over half a perfect crystal's. Glassy ones have 0.15 to 0.4 of it, and some lie between.", "The hybrid's gaps of these glasses can miss those of real films by about 2 eV either way. Silica's is 9.9 eV against a measured 8.9 (Afanas'ev and Stesmans, 2000), and MgO's barriers on GaN are 2.3 eV for holes and 0.1 for electrons, against a measured 1.2 and 2.8 (Supardan and colleagues, 2019)."], "quench_ps": 13.8, "partly_crystallised": false, "density_g_cm3": 7.937, "optical_permittivity_zz": 3.948, "gap_ev": {"r2scan": 3.774, "hse06": 5.061, "dielectric_dependent_pbe0": 5.642, "dielectric_dependent_pbe0_with_vibrations": 5.633}, "cations": {"Ti": {"anions_around": 5.375, "median_bond_angstrom": 1.938}, "Tm": {"anions_around": 6.281, "median_bond_angstrom": 2.227}}, "largest_force_left_ev_angstrom": 0.233, "structure_from_learned_potential": {"lattice_angstrom": [[11.267, 0.0, 0.0], [0.0, 11.267, 0.0], [0.0, 0.0, 11.267]], "sites_fractional": [["Ti", 0.8443, 0.1205, 0.1638], ["Tm", 0.5861, 0.7311, 0.1616], ["O", 0.1975, 0.8842, 0.9171], ["Tm", 0.0214, 0.9576, 0.8794], ["O", 0.3369, 0.4764, 0.1521], ["O", 0.0636, 0.2956, 0.465], ["O", 0.6075, 0.1317, 0.8729], ["Tm", 0.9046, 0.6374, 0.7528], ["O", 0.8135, 0.9693, 0.8123], ["Tm", 0.0928, 0.4877, 0.5524], ["Ti", 0.3701, 0.5876, 0.0155], ["O", 0.208, 0.6397, 0.0467], ["Tm", 0.7906, 0.1438, 0.8937], ["Tm", 0.696, 0.86, 0.6993], ["Ti", 0.8572, 0.6404, 0.4918], ["Tm", 0.4687, 0.8098, 0.9066], ["O", 0.5806, 0.8441, 0.3337], ["O", 0.527, 0.0895, 0.2525], ["O", 0.387, 0.9701, 0.4821], ["O", 0.0106, 0.6659, 0.5668], ["O", 0.0092, 0.7972, 0.7724], ["Tm", 0.9551, 0.378, 0.8045], ["Tm", 0.942, 0.7512, 0.1944], ["O", 0.1062, 0.0116, 0.6873], ["Tm", 0.4288, 0.2772, 0.5519], ["O", 0.9705, 0.5778, 0.159], ["O", 0.7, 0.447, 0.0851], ["Tm", 0.09, 0.2246, 0.0665], ["Tm", 0.3566, 0.6967, 0.6496], ["O", 0.3653, 0.1846, 0.9319], ["O", 0.649, 0.4184, 0.7957], ["O", 0.3407, 0.9141, 0.258], ["O", 0.8789, 0.2086, 0.7253], ["O", 0.7681, 0.7421, 0.1232], ["Tm", 0.2558, 0.8159, 0.3999], ["O", 0.3265, 0.664, 0.8528], ["Tm", 0.3933, 0.5008, 0.3602], ["Tm", 0.1451, 0.5434, 0.2039], ["O", 0.3472, 0.013, 0.7428], ["O", 0.5171, 0.7886, 0.7216], ["O", 0.8864, 0.4722, 0.6518], ["O", 0.2554, 0.542, 0.6312], ["Tm", 0.9128, 0.3436, 0.3698], ["Tm", 0.0283, 0.8568, 0.5935], ["O", 0.6727, 0.9833, 0.5524], ["O", 0.0619, 0.3622, 0.2096], ["O", 0.9911, 0.8127, 0.0181], ["Tm", 0.8864, 0.4316, 0.0851], ["O", 0.6063, 0.8933, 0.012], ["O", 0.8902, 0.0335, 0.0268], ["O", 0.9507, 0.8646, 0.359], ["O", 0.3986, 0.741, 0.0982], ["O", 0.1344, 0.1049, 0.9256], ["Tm", 0.7514, 0.1503, 0.5862], ["O", 0.3789, 0.9637, 0.0004], ["Tm", 0.2026, 0.2848, 0.3335], ["Tm", 0.2449, 0.8386, 0.1081], ["O", 0.828, 0.2851, 0.2147], ["O", 0.072, 0.5487, 0.805], ["O", 0.7503, 0.7221, 0.8371], ["Tm", 0.5253, 0.0848, 0.0423], ["O", 0.4997, 0.2828, 0.0721], ["O", 0.8076, 0.0296, 0.2841], ["Tm", 0.1346, 0.7044, 0.8879], ["O", 0.9252, 0.2772, 0.9737], ["O", 0.7648, 0.3006, 0.4741], ["O", 0.2274, 0.8249, 0.5951], ["O", 0.9231, 0.0741, 0.499], ["O", 0.3922, 0.6881, 0.4562], ["Ti", 0.2851, 0.0465, 0.8914], ["Tm", 0.5129, 0.2897, 0.8291], ["Tm", 0.759, 0.895, 0.4109], ["Tm", 0.6868, 0.4219, 0.6079], ["O", 0.1512, 0.7434, 0.2558], ["O", 0.7177, 0.6095, 0.5745], ["O", 0.5352, 0.6413, 0.9836], ["O", 0.1369, 0.9759, 0.441], ["O", 0.2558, 0.1613, 0.5547], ["O", 0.5926, 0.2438, 0.6365], ["O", 0.2615, 0.2244, 0.1581], ["O", 0.9317, 0.5207, 0.4105], ["O", 0.2016, 0.482, 0.3783], ["Tm", 0.0582, 0.182, 0.6169], ["Ti", 0.2687, 0.0069, 0.6008], ["Ti", 0.999, 0.0186, 0.3654], ["Tm", 0.5846, 0.6573, 0.4415], ["O", 0.5226, 0.471, 0.5083], ["O", 0.3842, 0.3148, 0.3716], ["O", 0.0193, 0.1175, 0.2323], ["O", 0.8695, 0.5165, 0.911], ["O", 0.7038, 0.1581, 0.0874], ["O", 0.1083, 0.34, 0.7015], ["Tm", 0.683, 0.5459, 0.9218], ["Ti", 0.3373, 0.3245, 0.0542], ["O", 0.1899, 0.3579, 0.9736], ["O", 0.3999, 0.4456, 0.9298], ["Ti", 0.4694, 0.9713, 0.3365], ["Tm", 0.2465, 0.4391, 0.7944], ["Tm", 0.7894, 0.8508, 0.9745], ["Tm", 0.6349, 0.3115, 0.1904], ["O", 0.5482, 0.5829, 0.2765], ["O", 0.7717, 0.7047, 0.3696], ["O", 0.8361, 0.808, 0.5779], ["O", 0.3728, 0.3294, 0.7144]]}, "structure_after_r2scan": {"lattice_angstrom": [[11.373, -0.068, 0.325], [-0.068, 11.196, -0.062], [0.325, -0.062, 11.203]], "sites_fractional": [["Ti", 0.8091, 0.1504, 0.1451], ["Tm", 0.5855, 0.7024, 0.1378], ["O", 0.2141, 0.8789, 0.9522], ["Tm", 0.0339, 0.9536, 0.8949], ["O", 0.327, 0.4688, 0.1326], ["O", 0.0828, 0.2109, 0.4134], ["O", 0.6584, 0.0979, 0.7638], ["Tm", 0.8979, 0.6617, 0.7807], ["O", 0.8514, 0.9577, 0.8087], ["Tm", 0.0893, 0.5121, 0.555], ["Ti", 0.3676, 0.5889, 0.0067], ["O", 0.2131, 0.6476, 0.0635], ["Tm", 0.8035, 0.1406, 0.8726], ["Tm", 0.6965, 0.872, 0.7095], ["Ti", 0.8667, 0.6373, 0.505], ["Tm", 0.4586, 0.8429, 0.9249], ["O", 0.5725, 0.8213, 0.3262], ["O", 0.4811, 0.0695, 0.3153], ["O", 0.4156, 0.9756, 0.5319], ["O", 0.0417, 0.7002, 0.5203], ["O", 0.0392, 0.7939, 0.778], ["Tm", 0.9526, 0.3908, 0.7927], ["Tm", 0.9351, 0.7459, 0.2011], ["O", 0.1104, 0.0188, 0.7066], ["Tm", 0.4395, 0.1773, 0.4907], ["O", 0.9642, 0.5675, 0.1467], ["O", 0.6637, 0.5104, 0.0799], ["Tm", 0.0835, 0.2501, 0.0551], ["Tm", 0.3671, 0.7201, 0.672], ["O", 0.3935, 0.1934, 0.913], ["O", 0.653, 0.3849, 0.7628], ["O", 0.3248, 0.8665, 0.3128], ["O", 0.9012, 0.2135, 0.7181], ["O", 0.7564, 0.786, 0.1581], ["Tm", 0.1997, 0.771, 0.4277], ["O", 0.3131, 0.6387, 0.8513], ["Tm", 0.3835, 0.4718, 0.493], ["Tm", 0.1414, 0.545, 0.211], ["O", 0.3503, 0.994, 0.792], ["O", 0.5194, 0.8039, 0.7443], ["O", 0.9083, 0.5175, 0.6483], ["O", 0.2579, 0.5618, 0.6245], ["Tm", 0.9249, 0.328, 0.3392], ["Tm", 0.0112, 0.8766, 0.6107], ["O", 0.701, 0.9532, 0.529], ["O", 0.078, 0.3657, 0.2119], ["O", 0.9735, 0.8023, 0.0136], ["Tm", 0.8434, 0.4505, 0.0717], ["O", 0.6003, 0.9202, 0.0111], ["O", 0.8848, 0.0469, 0.0228], ["O", 0.9295, 0.9262, 0.2961], ["O", 0.4017, 0.7453, 0.1005], ["O", 0.1416, 0.1019, 0.9472], ["Tm", 0.7594, 0.1271, 0.5913], ["O", 0.376, 0.9918, 0.0613], ["Tm", 0.2256, 0.297, 0.3062], ["Tm", 0.2486, 0.8351, 0.1384], ["O", 0.7786, 0.324, 0.2158], ["O", 0.0708, 0.5437, 0.8208], ["O", 0.7357, 0.7329, 0.8592], ["Tm", 0.541, 0.0878, 0.1179], ["O", 0.4862, 0.2786, 0.1207], ["O", 0.7085, 0.0544, 0.2267], ["Tm", 0.1323, 0.697, 0.9078], ["O", 0.922, 0.298, 0.9692], ["O", 0.8194, 0.2793, 0.4903], ["O", 0.2355, 0.837, 0.6101], ["O", 0.9334, 0.0465, 0.5208], ["O", 0.4364, 0.665, 0.5046], ["Ti", 0.2955, 0.0604, 0.9422], ["Tm", 0.5232, 0.2521, 0.7634], ["Tm", 0.744, 0.905, 0.3455], ["Tm", 0.6989, 0.4023, 0.5709], ["O", 0.1207, 0.7366, 0.2623], ["O", 0.7151, 0.5942, 0.562], ["O", 0.5196, 0.6572, 0.9567], ["O", 0.118, 0.9453, 0.4326], ["O", 0.2675, 0.1445, 0.5846], ["O", 0.5925, 0.2236, 0.5776], ["O", 0.2557, 0.2168, 0.1324], ["O", 0.943, 0.509, 0.4172], ["O", 0.2111, 0.485, 0.3904], ["Tm", 0.0713, 0.1804, 0.6075], ["Ti", 0.2738, 0.9966, 0.6517], ["Ti", 0.0088, 0.0437, 0.3724], ["Tm", 0.6044, 0.6455, 0.4216], ["O", 0.5821, 0.4486, 0.4363], ["O", 0.3949, 0.3134, 0.3751], ["O", 0.9518, 0.1552, 0.2325], ["O", 0.8322, 0.5121, 0.8927], ["O", 0.6952, 0.1823, 0.0325], ["O", 0.1124, 0.355, 0.671], ["Tm", 0.6449, 0.5332, 0.8889], ["Ti", 0.3551, 0.3257, 0.0369], ["O", 0.2037, 0.357, 0.9501], ["O", 0.4277, 0.4429, 0.9195], ["Ti", 0.4527, 0.9246, 0.3781], ["Tm", 0.2576, 0.4396, 0.7793], ["Tm", 0.7846, 0.87, 0.9899], ["Tm", 0.5768, 0.4009, 0.2363], ["O", 0.5287, 0.5802, 0.2647], ["O", 0.8042, 0.717, 0.3784], ["O", 0.8491, 0.7709, 0.6277], ["O", 0.3979, 0.3564, 0.6529]]}, "run_times": ["r²SCAN and HSE06 on the channel's crystal in our DFT code (4 atoms): 11 s on 16 vCPUs (Intel Xeon).", "melt, quench and vibrations of the glass with PET-MAD, 6 runs (104 atoms): 790 to 1,657 s each on 4 vCPUs (AMD EPYC, Intel Xeon).", "r²SCAN relaxation of the glass in our DFT code, 6 runs (104 atoms): 150 to 540 s each on 16 vCPUs (AMD EPYC, Intel Xeon).", "levels of the glass in our DFT code, once with HSE06 and twice with dielectric-dependent PBE0, 6 runs (104 atoms): 313 to 542 s each on 16 vCPUs (AMD EPYC, Intel Xeon).", "melt and quench of the insulator on the channel with PET-MAD, 10 runs (281 atoms): 773 to 3,051 s each on 16 vCPUs (AMD EPYC, Intel Xeon).", "r²SCAN relaxation of the stack in our DFT code, 10 runs (371 atoms): 393 to 1,721 s each on 16 vCPUs (AMD EPYC, Intel Xeon)."]}